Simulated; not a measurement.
{"formula": "Sr2Zr7O16", "space_group": "R-3", "property": "point defect", "of": {"defect": "interstitial Zr"}, "method": {"name": "r²SCAN supercell at one k-point, searched from several starting structures in PBEsol, corrected for its size, and set against HSE06's band edges", "program": "VASP 6.6.1, with our DFT code for the band edges and the permittivity, and pydefect 0.10.1 for the correction"}, "notes": ["Charges from +4 to −4 were calculated, in a supercell of 75 atoms whose images lie 9.7 Å apart. There, at one mean-value k-point, away from Γ, VASP relaxed 20 defect structures with PBEsol, and then, with r²SCAN, the best at each charge that the defect held. A relaxation stops, often at its first step in the second functional, once it is predicted to gain under 4 meV more in the first or 8 meV in the second, and that gain is counted. One that runs out of steps may have up to 50 meV left. The size correction (after Kumagai and Oba) uses a static permittivity of 20 to 22 by axis.", "Where Zr has a partly filled d or f shell, its levels are less sure, since r²SCAN misplaces such a shell.", "The remaining notes are on the crystal's structure and ground state.", "The gap in r²SCAN is typically 20 to 30% too narrow, by our tests."], "caution": "Some of these results are doubtful; see the notes after them.", "structure": {"cell": {"a": 6.417, "c": 26.833}, "sites": [["Sr", "6c", 0, 0, 0.3335], ["Zr", "3a", 0, 0, 0], ["Zr", "18f", 0.0015, 0.3715, 0.885], ["O", "6c", 0, 0, 0.2367], ["O", "6c", 0, 0, 0.4283], ["O", "18f", 0.0057, 0.2802, 0.9577], ["O", "18f", 0.0135, 0.2898, 0.1367]], "relaxed_in": "r²SCAN", "starting_structure": "a calculated one from the Materials Project"}, "values": {"host_band_gap_eV": 5.67, "stable_charges": [4, 3, 2, 1], "further_charges_may_be_stable": true, "transition_levels": [{"charges": "+4/+3", "above_valence_band_eV": 3.59, "below_conduction_band_eV": 2.08}, {"charges": "+3/+2", "above_valence_band_eV": 3.64, "below_conduction_band_eV": 2.03}, {"charges": "+2/+1", "above_valence_band_eV": 4.17, "below_conduction_band_eV": 1.5}], "formation_energy_with_fermi_level_at_valence_band_top_eV": {"+4": -11.25, "+3": -7.67, "+2": -4.02, "+1": 0.14}, "formation_energy_with_fermi_level_in_mid_gap_eV": 0.08, "growth_for_these_energies": {"favours_the_defect": "most", "chemical_potentials_from_elements_at_0_K_eV": {"Zr": -0.37}, "in_equilibrium_with": ["solid SrZrO₃ from the Materials Project", "solid ZrO (structure by analogy)"]}, "opposite_growth": {"chemical_potentials_from_elements_at_0_K_eV": {"Zr": -9.05}, "in_equilibrium_with": ["O₂ gas at 1000 K and 1 bar", "solid SrZrO₃ from the Materials Project"], "adds_to_formation_energy_eV": 8.69}, "unpaired_electrons": {"+4": 0, "+3": 1, "+2": 0, "+1": 1}, "capture_of_a_carrier": {"charge_before": 3, "captures": "hole", "zero_phonon_line_eV": 3.59, "relaxation_energy_eV": 1.48, "mean_phonon_energy_meV": null, "huang_rhys_factor": null, "classical_barrier_to_nonradiative_capture_eV": null, "emission_peak_if_radiative_eV": 2.11, "emission_width_at_300_K_eV": 0.75}}, "ground_state": {"method": "r²SCAN", "program": "our DFT code", "energy_above_hull_meV_per_atom": 0, "magnetic_order": "none"}, "notes_on_the_results": {"notes": ["Aligned by the mean electrostatic potential, HSE06's valence-band top lies 0.72 eV below r²SCAN's, and its conduction-band bottom 0.38 eV above r²SCAN's, whose gap is 4.57 eV with the supercell's settings. Unless it is said below, a deep level stays put while those edges move, so its depth changes by that edge's shift.", "It isn't clear whether one of its orbitals shifts with a band edge from r²SCAN to HSE06, which leaves its level (−3/−4) unsettled.", "At a charge of +4, it has 6 O at 2.01 to 2.14 Å. At a charge of +3, with one unpaired electron and 83% of the atoms' spin on two Zr, it has 7 O at 2.07 to 2.31 Å. At a charge of +2, it has 7 O at 2.11 to 2.37 Å. At a charge of +1, with one unpaired electron and 47% of the atoms' spin on one Zr, it has 7 O at 2.15 to 2.47 Å. At a charge of −1, with one unpaired electron and 67% of the atoms' spin on two Zr, it has 7 O at 2.14 to 2.47 Å.", "From its element at 0 K, whatever else that would form, it costs 0.37 eV less.", "At a charge of +3 the defect can capture a hole from the valence-band top, which frees 3.59 eV. The atoms then rearrange, by 54.4 amu^½ Å in mass-weighted distance, and give 1.48 eV to phonons, so the emission peaks at 2.11 eV. Of that relaxation, 0.60 eV is the correction for the cell's size, mostly for the ions' polarisation beyond it. The motion and its forces are only those within the cell. An atom moves by 1.5 Å or more, so that distance is too long if a like site lies nearer. By the forces that set off that motion, the phonons' mean energy is 54 meV, and so the Huang–Rhys factor is 28. That makes the band 0.66 eV wide at half its height in the cold, and 0.75 eV at 300 K. The two states' parabolas cross 0.75 eV up, which is the classical barrier to capture without light. Any error in HSE06's gap passes into these energies. One pair of parabolas doesn't describe so long a move, so the phonons' energy, the Huang–Rhys factor and the barrier can't be trusted. This isn't the light of a transition within Zr's own d or f shells, which wasn't calculated. The hole is taken from its band's edge, though by this method it first traps itself in this crystal, by 0.61 eV, which would lower the zero-phonon line by as much. In our tests in GaN, this method's emission peaks were 0.15 to 0.9 eV too low.", "The energy at a charge of −4 turns on whether one of its orbitals shifts with a band edge from r²SCAN to HSE06, so neither that nor its levels are settled. At a charge of −1, but for the move of the conduction-band bottom to HSE06's, electrons are bound hardly more deeply than in the perfect crystal, if at all, and may lie on the host. So that charge isn't counted. Whether a charge more negative than +1 is stable isn't known, since that turns on an energy that this method can't give.", "These numbers aren't settled, and are only for information. With the Fermi level at the valence-band top, the formation energy came out at 4.66 eV at a charge of 0, 9.09 eV at −1, 13.71 eV at −2, 18.85 eV at −3 and 24.25 eV at −4. Counted from the valence-band top, the runs put the level (+1/−1) at 4.47 eV, the level (−1/−2) at 4.62 eV, the level (−2/−3) at 5.13 eV and the level (−3/−4) at 5.40 eV.", "O₂ is taken as no richer than at 1000 K and 1 bar, and all else is at 0 K. With the Fermi level less than 2.81 eV above the valence-band top its energy is below zero, so it would form until it had pushed the Fermi level back.", "The size correction reaches 2.4 eV, so the energy at a charge of +4 and +3 is less sure. The charge +3 is stable by only 0.03 eV, which is within this method's error, so it may not be stable at all. Each charge's spin was chosen at a k-point that splits degenerate levels, and in PBEsol unless another came close there, so a higher one may be the true one. Only its likeliest places were calculated, so a lower one may have been missed. Only the nearest neighbours are listed, so longer bonds may be left out. HSE06 often makes so wide a gap too narrow, by a few tenths of an eV or, in the widest, by over 2 eV, so levels may lie further from one edge or both than is given, and one just inside the true gap may be missed. The edges' error also passes into the formation energies of charged states, and of those with a shallow or localised carrier."], "on_the_method": {"known_error": "This sort of defect wasn't checked systematically, but donors' levels deeper than 0.1 eV were 0.4 eV from measured ones on average, and anion vacancies' 0.6 eV; formation energies were 0.5 eV off for Schottky and Frenkel pairs, nearly all in halides, and a like calculation of neutral oxygen vacancies was 0.8 eV off."}}, "run_times": {"this_property": ["Our DFT code, r²SCAN single point (25 atoms, 32 k-points): 5 s on 4 vCPUs (AMD EPYC 9R45).", "Our DFT code, HSE06 single point with band energies (25 atoms, 25 k-points, bands at 3 k-points): 96 s on 16 vCPUs (AMD EPYC).", "Our DFT code, r²SCAN single point with band energies (25 atoms, 81 k-points, bands at 4 k-points): 15 s on 4 vCPUs (Intel Xeon 6975P-C).", "Our DFT code, r²SCAN DFPT Γ-point phonons, permittivity and Born charges with their ground state (25 atoms, 32 k-points, further k-points of its own for the field's response): 51 s on 16 vCPUs (AMD EPYC).", "pydefect, finite-size charge corrections, 27 runs: 2 to 4 s each on 4 vCPUs (AMD EPYC), summing to 60 s.", "Its runs, timed or not, include those on the perfect crystal, and any on an element, but not those behind its hull of competing phases."]}}